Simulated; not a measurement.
{"formula": "Ca2Pd3AgAl4", "space_group": "P-4m2", "property": "plasma frequency and Fermi velocity", "method": {"name": "r²SCAN", "program": "The DFT code and BoltzTraP2 26.3.1", "known_error": "In our tests on 28 metals, its plasma frequencies missed the measured ones by 13% in the median and were mostly too high, most of all in the magnets Fe and FeSn, at 1.7 and 2.6 times the measured."}, "notes": ["BoltzTraP2 interpolated the bands from 276 irreducible k-points. The sums over the Fermi surface are at 300 K, without spin–orbit coupling. The plasma frequency is Drude's, unscreened. All electrons are taken to have one mean free path λ, which isn't calculated. Correlations that make electrons heavier are left out."], "structure": {"cell": {"a": 4.39, "c": 10.031}, "sites": [["Ca", "2g", 0, 0.5, 0.2478], ["Pd", "1a", 0, 0, 0], ["Pd", "2g", 0, 0.5, 0.6264], ["Ag", "1b", 0.5, 0.5, 0], ["Al", "1c", 0.5, 0.5, 0.5], ["Al", "1d", 0, 0, 0.5], ["Al", "2g", 0, 0.5, 0.8715]], "relaxed_in": "r²SCAN", "starting_structure": "a calculated one from the Alexandria database"}, "values": {"plasma_frequency_eV": 5.13, "rms_fermi_velocity_1e5_m_per_s": 6.5, "resistivity_times_mean_free_path_1e-16_ohm_m2": 12.8, "lowest_plasma_frequency_eV": 4.31, "highest_plasma_frequency_eV": 5.49, "resistivity_times_mean_free_path_along_best_axis_1e-16_ohm_m2": 10.9, "resistivity_times_mean_free_path_along_worst_axis_1e-16_ohm_m2": 19.9}, "ground_state": {"method": "r²SCAN", "program": "dft", "energy_above_hull_meV_per_atom": 76, "magnetic_order": "none"}, "notes_on_the_results": {"notes": ["The plasma frequency is 5.49 eV in the ab plane and 4.31 along c, with a root mean square of 5.13. On their own k-mesh, these sums have 0.46 states per eV and atom at the Fermi level.", "The resistivity times λ is 10.9 × 10⁻¹⁶ Ω m² in the ab plane and 19.9 along c, with a harmonic mean of 12.8."]}, "run_times": {"this_property": ["r²SCAN single point with band energies (10 atoms, 256 k-points, bands at 50 k-points): 26 s on 4 vCPUs (AMD EPYC).", "r²SCAN single point with band energies, 4 runs (10 atoms, 256 k-points): from 13 s (bands at 126 k-points) to 21 s (bands at 320 k-points) on 16 vCPUs (AMD EPYC), summing to 69 s.", "BoltzTraP2, band interpolation and Boltzmann transport, 3 runs (10 atoms, 10 bands): from 15 s (126 irreducible k-points) to 18 s (276 irreducible k-points) on 4 vCPUs (AMD EPYC), summing to 50 s.", "Together these used 23 vCPU-minutes."]}}